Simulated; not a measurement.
{"formula": "RbCd2Cl5", "space_group": "Cmcm", "property": "electric field gradients and quadrupole couplings", "method": {"name": "r²SCAN+rVV10", "program": "dft", "known_error": "In our tests on 74 crystals, 83 quadrupole couplings of various elements lay typically 10% from the measured ones, and within 25% four times in five, though small ones can be far off."}, "notes": ["The gradients are for atoms at rest. Vzz is the tensor's principal value of largest size. A coupling is the size of eQVzz/h, for the isotope's tabulated quadrupole moment Q (Stone, IAEA, INDC(NDS)-0833, 2021). A site's number counts its element's sites in the structure's order.", "The remaining notes are on the crystal's structure and ground state.", "The gap of a halide in r²SCAN+rVV10 is typically 25 to 35% too narrow, by our tests."], "caution": "Some of these results are doubtful; see the notes after them.", "values": {"sites": {"Rb": {"Vzz_1e21_V_per_m2": -2.62, "asymmetry": 0.27, "isotope": "87Rb", "quadrupole_coupling_size_MHz": 8.45, "highest_NQR_line_MHz": 4.28}, "Cd": {"Vzz_1e21_V_per_m2": 7.58, "asymmetry": 0.36}, "Cl1": {"Vzz_1e21_V_per_m2": 12.8, "asymmetry": 0.18, "Vzz_axis": "along c", "isotope": "35Cl", "quadrupole_coupling_size_MHz": 25.3, "highest_NQR_line_MHz": 12.7}, "Cl2": {"Vzz_1e21_V_per_m2": -9.99, "asymmetry": 0.21, "Vzz_axis": "at 81° to its shortest bond (to Cd)", "isotope": "35Cl", "quadrupole_coupling_size_MHz": 19.7, "highest_NQR_line_MHz": 9.94}, "Cl3": {"Vzz_1e21_V_per_m2": -6.73, "asymmetry": 0.98, "isotope": "35Cl", "quadrupole_coupling_size_MHz": 13.3, "highest_NQR_line_MHz": 7.64}}}, "structure": {"cell": {"a": 5.438, "b": 11.889, "c": 13.048}, "sites": [["Rb", "4c", 0, 0.0031, 0.25], ["Cd", "8f", 0, 0.352, 0.0585], ["Cl", "4c", 0, 0.2824, 0.25], ["Cl", "8f", 0, 0.1577, 0.5341], ["Cl", "8f", 0, 0.4446, 0.6219]], "relaxed_in": "r²SCAN+rVV10", "starting_structure": "a calculated one from the Alexandria database"}, "ground_state": {"method": "r²SCAN+rVV10", "program": "dft", "energy_above_hull_meV_per_atom": 31, "magnetic_order": "none"}, "notes_on_the_results": {"notes": ["By Löwdin's projections, Cl1's p orbital along the axis of Vzz holds 1.80 electrons, and the two across it 1.96 each on average; Cl2's p orbital along the axis of Vzz holds 1.97 electrons, and the two across it 1.86 each on average; Cl3's p orbital along the axis of Vzz holds 1.96 electrons, and the two across it 1.86 each on average. These counts move charge from anions to cations, so they compare only between sites with like neighbours, and to about 0.03 electron. In our tests an imbalance of under 0.2 electron followed the gradient poorly.", "Where the asymmetry is near 1, Vzz's sign and axis say little."]}, "run_times": {"this_property": ["r²SCAN+rVV10 single point with electric field gradients (16 atoms, 120 k-points): 8 s on 16 vCPUs (AMD EPYC).", "r²SCAN+rVV10 single point (16 atoms, 120 k-points): 11 s on 16 vCPUs (AMD EPYC).", "Together these used 5.1 vCPU-minutes."]}}